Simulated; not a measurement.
{"formula": "In2WO6", "space_group": "P2_12_12_1", "property": "band gap", "method": {"name": "HSE06, without phonons or spin–orbit coupling, but for the values that name the coupling", "program": "dft"}, "notes": ["HSE06's band edges were sought on its k-mesh, at points where the ground state's bands lie at or near their edges, and where its own levels pointed to a narrower gap. So a place that symmetry doesn't fix is usually taken from those bands, and is only rough.", "The change that spin–orbit coupling makes to the gap is from HSE06 made self-consistent with it.", "Coordinates of k are in the reciprocal axes of the conventional cell."], "structure": {"cell": {"a": 4.828, "b": 8.878, "c": 10.363}, "sites": [["In", "4a", -0.0041, 0.1851, 0.3491], ["In", "4a", 0.0015, 0.6425, 0.5953], ["W", "4a", 0.001, 0.5048, 0.873], ["O", "4a", 0.2216, 0.8436, 0.5556], ["O", "4a", 0.2212, 0.9917, 0.7809], ["O", "4a", 0.2121, 0.5196, 0.0308], ["O", "4a", 0.2293, 0.6432, 0.784], ["O", "4a", 0.2243, 0.1534, 0.5491], ["O", "4a", 0.2684, 0.6629, 0.3168]], "relaxed_in": "r²SCAN", "starting_structure": "a calculated one from the Materials Project"}, "values": {"band_gap_eV": 4.19, "gap_type": "indirect, but nearly direct", "valence_top_at": "near k = (0.22, 0, 0)", "conduction_bottom_at": "zone-boundary point k = (0, 0.5, 0)", "least_direct_gap_eV": 4.2, "least_direct_gap_at": "near k = (0.22, 0, 0)", "band_gap_with_spin_orbit_eV": 4.12, "gap_type_with_spin_orbit": "direct, or nearly so", "least_direct_gap_with_spin_orbit_eV": 4.12}, "ground_state": {"method": "r²SCAN", "program": "dft", "energy_above_hull_meV_per_atom": 15, "band_gap_eV": 3.17, "band_gap_with_spin_orbit_eV": 3.1, "magnetic_order": "none"}, "notes_on_the_results": {"notes": ["The remaining notes are on the crystal's structure and ground state.", "The crystal lies 15 meV per atom above another structure of this formula, one built by analogy with a form of Fe₂WO₆, in space group Pbcn."], "on_the_method": {"known_error": "In our tests on 35 oxides of early transition metals to which it gave over 4 eV, HSE06's gap was always wider than the measured one, mostly an edge of absorption, by 1.0 eV on average."}}, "run_times": {"this_property": ["HSE06 single point with band energies, 2 runs (36 atoms): 46 s (8 k-points, bands at 3 k-points) and 67 s (16 k-points, bands at 6 k-points) on 16 vCPUs (AMD EPYC).", "HSE06+SOC single point with band energies (36 atoms, 8 k-points, bands at 3 k-points): 3.6 min on 32 vCPUs (AMD EPYC).", "Together these used 2.4 vCPU-hours."]}}